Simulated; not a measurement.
{"formula": "La4ZnAl3", "space_group": "R-3m", "property": "plasma frequency and Fermi velocity", "method": {"name": "r²SCAN", "program": "The DFT code and BoltzTraP2 26.3.1", "known_error": "In our tests on 28 metals, its plasma frequencies missed the measured ones by 13% in the median and were mostly too high, most of all in the magnets Fe and FeSn, at 1.7 and 2.6 times the measured."}, "notes": ["BoltzTraP2 interpolated the bands from 1794 irreducible k-points. The sums over the Fermi surface are at 300 K, without spin–orbit coupling. The plasma frequency is Drude's, unscreened. All electrons are taken to have one mean free path λ, which isn't calculated. Correlations that make electrons heavier are left out."], "values": {"plasma_frequency_eV": 2.77, "rms_fermi_velocity_1e5_m_per_s": 3.43, "resistivity_times_mean_free_path_1e-16_ohm_m2": 30.6, "lowest_plasma_frequency_eV": 2.66, "highest_plasma_frequency_eV": 2.82, "resistivity_times_mean_free_path_along_best_axis_1e-16_ohm_m2": 27.6, "resistivity_times_mean_free_path_along_worst_axis_1e-16_ohm_m2": 39.0}, "structure": {"cell": {"a": 5.377, "c": 26.382}, "sites": [["La", "6c", 0, 0, 0.1232], ["La", "6c", 0, 0, 0.3731], ["Zn", "3a", 0, 0, 0], ["Al", "3b", 0, 0, 0.5], ["Al", "6c", 0, 0, 0.2495]], "relaxed_in": "r²SCAN", "starting_structure": "a calculated one from the Alexandria database"}, "ground_state": {"method": "r²SCAN", "program": "dft", "energy_above_hull_meV_per_atom": 65, "magnetic_order": "none"}, "notes_on_the_results": {"notes": ["The plasma frequency is 2.82 eV in the ab plane and 2.66 along c, with a root mean square of 2.77. On their own k-mesh, these sums have 0.68 states per eV and atom at the Fermi level.", "The resistivity times λ is 27.6 × 10⁻¹⁶ Ω m² in the ab plane and 39.0 along c, with a harmonic mean of 30.6."]}, "run_times": {"this_property": ["r²SCAN single point with band energies (8 atoms, 242 k-points, bands at 48 k-points): 16 s on 4 vCPUs (Intel Xeon).", "r²SCAN single point with band energies, 8 runs (8 atoms, 242 k-points): from 12 s (bands at 320 k-points) to 64 s (bands at 1,794 k-points) on 16 vCPUs, summing to 2.8 min.", "BoltzTraP2, band interpolation and Boltzmann transport, 5 runs (8 atoms, 6 bands): from 5 s (48 irreducible k-points) to 21 s (1,794 irreducible k-points) on 4 vCPUs (AMD EPYC), summing to 44 s.", "Together these used 49 vCPU-minutes."]}}